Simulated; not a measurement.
{"formula": "NH4Fe(HPO3)2", "space_group": "P6_3mc", "property": "electric field gradients and quadrupole couplings", "method": {"name": "r²SCAN+U+rVV10 (U = 2.5 eV on Fe)", "program": "dft", "known_error": "In our tests on 74 crystals, none a known magnet or with a U, 83 quadrupole couplings lay typically 10% from the measured ones, but small ones can be far off, and in four salts with nearly degenerate d orbitals Fe's Mössbauer splittings were mostly 1.6 to 3 times too large."}, "notes": ["The gradients are for atoms at rest. Vzz is the tensor's principal value of largest size. A coupling is the size of eQVzz/h, for the isotope's tabulated quadrupole moment Q (Stone, IAEA, INDC(NDS)-0833, 2021). A site's number counts its element's sites in the structure's order.", "The gradients are those of the magnetic state, whose order, uneven filling of the orbitals or slight distortion can give a site a gradient or an asymmetry that the structure's symmetry forbids. Where it makes a site's atoms differ, the largest is given. An NQR line leaves out the hyperfine field of that order, which would split it.", "Our tests had no ²H, and no ¹⁴N in a molecule. Where water or a CH₃, NH₃ or NH₄ group turns, a measured coupling is an average, and can be far smaller.", "The remaining notes are on the crystal's structure and ground state.", "In our tests on oxides, the gap in r²SCAN with a U missed measured ones by 0.5 eV on average, and was about as often too wide as too narrow.", "r²SCAN+U+rVV10 can choose the wrong magnetic order, or give one to a crystal that really has none."], "values": {"sites": {"N": {"Vzz_1e21_V_per_m2": -0.126, "asymmetry": 0.0, "Vzz_axis": "along c (towards a neighbouring H)", "isotope": "14N", "quadrupole_coupling_size_MHz": 0.062, "highest_NQR_line_MHz": 0.047}, "H1": {"Vzz_1e21_V_per_m2": 1.75, "asymmetry": 0.0, "isotope": "2H", "quadrupole_coupling_size_MHz": 0.121, "highest_NQR_line_MHz": 0.091}, "H2": {"Vzz_1e21_V_per_m2": 3.17, "asymmetry": 0.0, "isotope": "2H", "quadrupole_coupling_size_MHz": 0.219, "highest_NQR_line_MHz": 0.164}, "H3": {"Vzz_1e21_V_per_m2": 1.66, "asymmetry": 0.0, "isotope": "2H", "quadrupole_coupling_size_MHz": 0.115, "highest_NQR_line_MHz": 0.086}, "H4": {"Vzz_1e21_V_per_m2": 3.12, "asymmetry": 0.04, "isotope": "2H", "quadrupole_coupling_size_MHz": 0.216, "highest_NQR_line_MHz": 0.164}, "Fe": {"Vzz_1e21_V_per_m2": 1.7, "asymmetry": 0.0}, "P1": {"Vzz_1e21_V_per_m2": -2.83, "asymmetry": 0.01}, "P2": {"Vzz_1e21_V_per_m2": -1.96, "asymmetry": 0.01}, "O1": {"Vzz_1e21_V_per_m2": 7.94, "asymmetry": 0.49, "isotope": "17O", "quadrupole_coupling_size_MHz": 4.91, "highest_NQR_line_MHz": 1.41}, "O2": {"Vzz_1e21_V_per_m2": 9.56, "asymmetry": 0.22, "isotope": "17O", "quadrupole_coupling_size_MHz": 5.91, "highest_NQR_line_MHz": 1.76}}}, "structure": {"cell": {"a": 5.338, "c": 12.665}, "sites": [["N", "2b", "1/3", "2/3", 0], ["H", "2a", 0, 0, 0.2393], ["H", "2b", "1/3", "2/3", 0.0807], ["H", "2b", "1/3", "2/3", 0.5599], ["H", "6c", 0.2295, 0.7705, 0.972], ["Fe", "2b", "1/3", "2/3", 0.2965], ["P", "2a", 0, 0, 0.3491], ["P", "2b", "1/3", "2/3", 0.6705], ["O", "6c", 0.1566, 0.8434, 0.3893], ["O", "6c", 0.4921, 0.5079, 0.703]], "relaxed_in": "r²SCAN+U+rVV10 (U = 2.5 eV on Fe)", "starting_structure": "a calculated one from the Materials Cloud three-dimensional crystals database, as copied in the data set Massive Atomic Diversity"}, "ground_state": {"method": "r²SCAN+U+rVV10", "program": "dft", "energy_above_hull_meV_per_atom": 37, "magnetic_order": "antiferromagnetic"}, "notes_on_the_results": {"notes": ["Among the atoms of N, Vzz lies along 2 different directions.", "By Löwdin's projections, N's p orbital along the axis of Vzz holds 1.41 electrons, and the two across it 1.40 each on average. These counts move charge from anions to cations, so they compare only between sites with like neighbours, and to about 0.03 electron. In our tests an imbalance of under 0.2 electron followed the gradient poorly."]}, "run_times": {"this_property": ["r²SCAN+U+rVV10 single point with electric field gradients (64 atoms, 72 k-points, spin-polarised): 1.8 min on 16 vCPUs (AMD EPYC).", "r²SCAN+U+rVV10 single point (64 atoms, 72 k-points, spin-polarised): 1.8 min on 16 vCPUs (AMD EPYC).", "Together these used 57 vCPU-minutes."]}}